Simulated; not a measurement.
{"formula": "ScTi2Zn6", "space_group": "P6/mmm", "property": "electric field gradients and quadrupole couplings", "method": {"name": "r²SCAN", "program": "dft", "known_error": "In our tests on 74 crystals, none a known magnet or with a U, 83 quadrupole couplings lay typically 10% from the measured ones, but small ones can be far off, and in four salts with nearly degenerate d orbitals Fe's Mössbauer splittings were mostly 1.6 to 3 times too large."}, "notes": ["The gradients are for atoms at rest. Vzz is the tensor's principal value of largest size. A coupling is the size of eQVzz/h, for the isotope's tabulated quadrupole moment Q (Stone, IAEA, INDC(NDS)-0833, 2021).", "The gradients are those of the magnetic state, whose order, uneven filling of the orbitals or slight distortion can give a site a gradient or an asymmetry that the structure's symmetry forbids. Where it makes a site's atoms differ, the largest is given. An NQR line leaves out the hyperfine field of that order, which would split it.", "The remaining notes are on the crystal's structure and ground state.", "r²SCAN can give a metal moments that are too large, or that the real one lacks, and can choose the wrong order."], "caution": "Some of these results are doubtful; see the notes after them.", "structure": {"cell": {"a": 7.38, "c": 2.983}, "sites": [["Sc", "1a", 0, 0, 0], ["Ti", "2c", "1/3", "2/3", 0], ["Zn", "6k", 0.3366, 0, 0.5]], "relaxed_in": "r²SCAN", "starting_structure": "a calculated one from the Alexandria database"}, "values": {"sites": {"Sc": {"Vzz_1e21_V_per_m2": -3.08, "asymmetry": 0.0, "Vzz_axis": "along c (towards a neighbouring Sc)", "isotope": "45Sc", "quadrupole_coupling_size_MHz": 16.4, "highest_NQR_line_MHz": 3.51}, "Ti": {"Vzz_1e21_V_per_m2": -5.48, "asymmetry": 0.0, "isotope": "49Ti", "quadrupole_coupling_size_MHz": 32.7, "highest_NQR_line_MHz": 7.01}, "Zn": {"Vzz_1e21_V_per_m2": 5.93, "asymmetry": 0.01, "isotope": "67Zn", "quadrupole_coupling_size_MHz": 17.5, "highest_NQR_line_MHz": 5.25}}}, "ground_state": {"method": "r²SCAN", "program": "dft", "energy_above_hull_meV_per_atom": 47, "magnetic_order": "antiferromagnetic"}, "notes_on_the_results": {"notes": ["At Ti and Zn, a coarser mesh of k-points may change the gradient by up to a quarter, or by 0.04 × 10²¹ V/m² where it is small."]}, "run_times": {"this_property": ["r²SCAN single point with electric field gradients, 2 runs (9 atoms, spin-polarised): 47 s (1,701 k-points) and 69 s (3,267 k-points) on 16 vCPUs (AMD EPYC)."]}}